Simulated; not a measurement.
{"formula": "Ba4Y2Cu6O13", "space_group": "Pmmm", "property": "surface energy and work function", "of": {"face": "(0 1 1)", "terminations": ["O (out of CuO3), with Ba at 0.53 Å beneath it as cut", "CuO2 (out of CuO3), with Y at 0.77 Å beneath it as cut"]}, "method": {"name": "r²SCAN on a slab", "program": "dft", "known_error": "In our r²SCAN tests on four faces of Fe and Ni, work functions were 0.25 to 1.0 eV too low, and Fe's mean surface energy matched measurement; other magnets' are untested."}, "notes": ["The slab was started in the crystal's magnetic order, and no other was tried at the face.", "The surface stress is rough: in our test on one face of a metal, it went from 0.8 to 1.9 N/m with the mesh and the thickness.", "The moments are sizes, for each element's outermost atoms, however deep those lie. Each is within a sphere whose radius is about 0.4 of its atom's shortest bond, so a change in that bond at the face changes the value by that alone.", "The cut isn't flat, but goes round some atoms.", "The cut breaks 16.6 Ba–O (2.71 to 2.97 Å), 5.5 Cu–O (1.93 to 2.45 Å) and 3.7 Y–O (2.40 Å) bonds per nm², for the two new faces together.", "The slab's two sides differ, so its energy and stress are their means, and any pair of numbers is in the order of the terminations.", "The slab is bare and stoichiometric. A learned potential (PET-OMat) chose its cut and starting positions, from which r²SCAN relaxed it, with its middle held. A reconstruction may have been missed, and no other thickness was tried.", "The remaining notes are on the crystal's structure and ground state.", "r²SCAN binds monovalent Cu in oxides too weakly against divalent Cu and the metal, by about 0.1 eV for each Cu atom in our test against measurement. So it makes Cu₂O unstable against CuO and Cu, though the real one is stable.", "Without a U, r²SCAN can turn an insulating oxide or halide with moments into a metal.", "r²SCAN can give a metal moments that are too large, or that the real one lacks, and can choose the wrong order."], "caution": "The crystal's structure or ground state is in some doubt; see the notes after the results.", "structure": {"cell": {"a": 3.867, "b": 7.659, "c": 11.747}, "sites": [["Ba", "4u", 0, 0.2436, 0.3119], ["Y", "2m", 0, 0.251, 0], ["Cu", "1d", 0.5, 0, 0.5], ["Cu", "1h", 0.5, 0.5, 0.5], ["Cu", "2s", 0.5, 0, 0.1399], ["Cu", "2t", 0.5, 0.5, 0.1404], ["O", "1c", 0, 0, 0.5], ["O", "2q", 0, 0, 0.122], ["O", "2r", 0, 0.5, 0.1218], ["O", "2s", 0.5, 0, 0.3413], ["O", "2t", 0.5, 0.5, 0.3491], ["O", "4v", 0.5, 0.2501, 0.1215]], "relaxed_in": "r²SCAN", "starting_structure": "a calculated one from the Materials Project", "slab": {"atoms": 100, "thickness_A": 12.8, "surface_cell": {"a": 7.73, "b": 14.02, "gamma": 90.0}}}, "values": {"mean_surface_energy_J_per_m2": 1.05, "work_function_eV": [3.31, 4.97], "mean_tensile_surface_stress_averaged_over_directions_N_per_m": 1.3, "outer_atoms_move_out_from_slab_middle_A": [{"O": -0.52}, {"Cu": -0.23, "O": {"least": -0.27, "greatest": -0.09}}], "moment_within_spheres_of_topmost_atoms_μB": [{"Cu": 0.09}, {"Cu": 0.51}], "their_moment_within_spheres_in_the_crystal_μB": [{"Cu": 0.08}, {"Cu": 0.47}]}, "ground_state": {"method": "r²SCAN", "program": "dft", "energy_above_hull_meV_per_atom": 4, "magnetic_order": "antiferromagnetic"}, "notes_on_the_results": {"notes": ["Another cut of this face gives 1.16 J/m², as the mean of its two sides.", "The remaining notes are on the crystal's structure and ground state.", "Learned potentials relaxed some other structures of this formula and put them higher, and DFT didn't calculate them, so one may still be lower."]}, "run_times": {"this_property": ["The learned potential PET-OMat, first guess at the structure, which DFT may not use (50 atoms): 12 s on 4 vCPUs (Intel Xeon).", "The learned potential PET-OMat, screening and relaxations of candidate slabs, 6 runs: from 8 s (at most 96 atoms) to 5.9 min (at most 137 atoms, 5 faces) on 16 vCPUs (AMD EPYC), summing to 17 min.", "r²SCAN relaxation in a fixed cell, 5 runs (spin-polarised, cell with vacuum): from 1.9 min (50 atoms, 25 k-points, 4 steps) to 21 min (100 atoms, 15 k-points, 15 steps) on 16 vCPUs (AMD EPYC), summing to 47 min.", "r²SCAN single point, 7 runs (spin-polarised): from 2.9 min (50 atoms, 315 k-points) to 13 min (100 atoms, 28 k-points, cell with vacuum) on 16 vCPUs (AMD EPYC), summing to 49 min.", "Together these used 30 vCPU-hours.", "These runs were for 4 cuts of its faces together."]}}